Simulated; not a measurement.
{"formula": "Pb5TeO8", "space_group": "P2_1/c", "property": "effective masses", "method": {"name": "r²SCAN without spin–orbit coupling or phonons, as the bare bands' conductivity masses, averaged over each edge's carriers at 300 K", "program": "The DFT code and BoltzTraP2 26.3.1", "known_error": "Without spin–orbit coupling, masses in compounds of Tl, Pb, Bi, Po or At can be far off, and in our tests on two lead chalcogenides were about four times the measured ones or more."}, "notes": ["A carrier's mass is the harmonic mean over directions.", "The distance to the next band is the least at one k-point, among the states within 0.1 eV of the edge.", "Spin–orbit coupling on its heavy atoms can change the masses markedly.", "Coordinates of k are in the reciprocal axes of the conventional cell.", "The remaining notes are on the crystal's structure and ground state.", "The gap in r²SCAN is typically 20 to 30% too narrow, by our tests.", "With spin–orbit coupling a gap in r²SCAN is usually too narrow, so it needn't be nearer the real one than the gap without."], "caution": "The crystal's structure or ground state is in some doubt; see the notes after the results.", "values": {"electron_mass_mₑ": 0.75, "electron_masses_by_direction_mₑ": {"along b": 0.58, "at 15° from the normal to the bc plane": 0.66, "at 15° from c": 1.4}, "electron_density_of_states_mass_mₑ": 0.85, "effective_density_of_conduction_states_at_300_K_per_cm3": 2e+19, "conduction_bottom_at": "Γ", "distance_to_the_next_conduction_band_eV": 0.15, "hole_mass_mₑ": 2.6, "hole_masses_by_direction_mₑ": {"at 21° from [101]": 1.7, "at 14° from [10−1]": 2.6, "along b": 6.4}, "hole_density_of_states_mass_mₑ": 3.3, "effective_density_of_valence_states_at_300_K_per_cm3": 1.5e+20, "valence_top_at": "near k = (0.5, 0.28, 0)", "distance_to_the_next_valence_band_eV": 0.0}, "structure": {"cell": {"a": 7.499, "b": 12.119, "c": 13.005, "beta": 124.24}, "sites": [["Pb", "4e", 0.09, 0.129, 0.2576], ["Pb", "4e", 0.2139, 0.1568, 0.5789], ["Pb", "4e", 0.2328, 0.6179, 0.6251], ["Pb", "4e", 0.2826, 0.1062, 0.9014], ["Pb", "4e", 0.3251, 0.6201, 0.9568], ["Te", "4e", 0.424, 0.6125, 0.2805], ["O", "4e", 0.0831, 0.5488, 0.7172], ["O", "4e", 0.1258, 0.6206, 0.1517], ["O", "4e", 0.2758, 0.0872, 0.0786], ["O", "4e", 0.3274, 0.0753, 0.4712], ["O", "4e", 0.3443, 0.5754, 0.3978], ["O", "4e", 0.4257, 0.0462, 0.75], ["O", "4e", 0.4403, 0.733, 0.8257], ["O", "4e", 0.4806, 0.1491, 0.3229]], "relaxed_in": "r²SCAN", "starting_structure": "a calculated one from the Materials Project"}, "ground_state": {"method": "r²SCAN", "program": "dft", "energy_above_hull_meV_per_atom": 0, "magnetic_order": "none"}, "notes_on_the_results": {"notes": ["The remaining notes are on the crystal's structure and ground state.", "The ground state's band edges weren't searched for again with spin–orbit coupling, so its gap with that may be too wide."]}, "run_times": {"this_property": ["r²SCAN single point with band energies, 6 runs (56 atoms, 12 k-points): from 14 s (bands at 1 k-point) to 3.1 min (bands at 165 k-points) on 16 vCPUs, summing to 12 min.", "BoltzTraP2, band interpolation and Boltzmann transport (56 atoms, 10 bands, 402 irreducible k-points): 4 s on 4 vCPUs (AMD EPYC).", "Together these used 3.2 vCPU-hours."]}}